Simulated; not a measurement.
{"formula": "BaAg6Sn2", "space_group": "P4/mmm", "property": "plasma frequency and Fermi velocity", "method": {"name": "r²SCAN", "program": "The DFT code and BoltzTraP2 26.3.1", "known_error": "In our tests on 28 metals, its plasma frequencies missed the measured ones by 13% in the median and were mostly too high, most of all in the magnets Fe and FeSn, at 1.7 and 2.6 times the measured."}, "notes": ["BoltzTraP2 interpolated the bands from 256 irreducible k-points. The sums over the Fermi surface are at 300 K, without spin–orbit coupling. The plasma frequency is Drude's, unscreened. All electrons are taken to have one mean free path λ, which isn't calculated. Correlations that make electrons heavier are left out."], "values": {"plasma_frequency_eV": 4.79, "rms_fermi_velocity_1e5_m_per_s": 8.38, "resistivity_times_mean_free_path_1e-16_ohm_m2": 18.7, "lowest_plasma_frequency_eV": 4.78, "highest_plasma_frequency_eV": 4.8, "resistivity_times_mean_free_path_along_best_axis_1e-16_ohm_m2": 17.9, "resistivity_times_mean_free_path_along_worst_axis_1e-16_ohm_m2": 20.6}, "structure": {"cell": {"a": 4.802, "c": 8.921}, "sites": [["Ba", "1a", 0, 0, 0], ["Ag", "1b", 0, 0, 0.5], ["Ag", "1d", 0.5, 0.5, 0.5], ["Ag", "4i", 0, 0.5, 0.3268], ["Sn", "2h", 0.5, 0.5, 0.1637]], "relaxed_in": "r²SCAN", "starting_structure": "a calculated one from the Alexandria database"}, "ground_state": {"method": "r²SCAN", "program": "dft", "energy_above_hull_meV_per_atom": 34, "magnetic_order": "none"}, "notes_on_the_results": {"notes": ["The plasma frequency is 4.80 eV in the ab plane and 4.78 along c, with a root mean square of 4.79. On their own k-mesh, these sums have 0.29 states per eV and atom at the Fermi level.", "The resistivity times λ is 17.9 × 10⁻¹⁶ Ω m² in the ab plane and 20.6 along c, with a harmonic mean of 18.7."]}, "run_times": {"this_property": ["r²SCAN single point with band energies (9 atoms, 192 k-points, bands at 50 k-points): 25 s on 4 vCPUs (AMD EPYC).", "r²SCAN single point with band energies, 4 runs (9 atoms, 192 k-points): from 10 s (bands at 108 k-points) to 24 s (bands at 320 k-points) on 16 vCPUs (AMD EPYC), summing to 69 s.", "BoltzTraP2, band interpolation and Boltzmann transport, 3 runs (9 atoms): from 11 s (7 bands, 256 irreducible k-points) to 13 s (6 bands, 108 irreducible k-points) on 4 vCPUs (Intel Xeon), summing to 36 s.", "Together these used 22 vCPU-minutes."]}}